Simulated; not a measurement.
{"formula": "LiCa2MnH6", "space_group": "Fm-3m", "property": "effective masses", "method": {"name": "r²SCAN without spin–orbit coupling or phonons, as the bare bands' conductivity masses, averaged over each edge's carriers at 300 K", "program": "The DFT code and BoltzTraP2 26.3.1"}, "notes": ["The distance to the next band is the least at one k-point, among the states within 0.1 eV of the edge.", "The remaining notes are on the crystal's structure and ground state.", "The gap in r²SCAN is typically 20 to 30% too narrow, by our tests."], "caution": "Some of these results are doubtful; see the notes after them.", "values": {"electron_mass_mₑ": 2.7, "electron_density_of_states_mass_mₑ": 5.5, "effective_density_of_conduction_states_at_300_K_per_cm3": 3.2e+20, "conduction_bottom_at": "X", "distance_to_the_next_conduction_band_eV": 0.71, "hole_mass_mₑ": 8.3, "hole_density_of_states_mass_mₑ": 28, "effective_density_of_valence_states_at_300_K_per_cm3": 3.7e+21, "valence_top_at": "W", "distance_to_the_next_valence_band_eV": 0.0}, "structure": {"cell": {"a": 7.117}, "sites": [["Li", "4a", 0, 0, 0], ["Ca", "8c", 0.25, 0.25, 0.25], ["Mn", "4b", 0.5, 0.5, 0.5], ["H", "24e", 0.2634, 0, 0]], "relaxed_in": "r²SCAN", "starting_structure": "a calculated one from the Open Quantum Materials Database"}, "ground_state": {"method": "r²SCAN", "program": "dft", "energy_above_hull_meV_per_atom": 0, "magnetic_order": "none"}, "notes_on_the_results": {"notes": ["The gap of these bands, 1.83 eV, is well under HSE06's with spin–orbit coupling, 3.56, but HSE06 can overstate the gaps of such compounds, so either may be the nearer."], "on_the_method": {"known_error": "We have no test on bands as narrow as its holes', whose masses depend strongly on the functional, and whose real carriers often hop as small polarons."}}, "run_times": {"this_property": ["r²SCAN single point with band energies, 4 runs (10 atoms, 5×5×5 k-mesh): from 4 s (bands at 3 k-points) to 6 s (bands at 131 k-points) on 4 vCPUs (Intel Xeon), summing to 21 s.", "r²SCAN single point with band energies, 2 runs (10 atoms, 5×5×5 k-mesh, bands at 320 k-points): 4 to 8 s each on 16 vCPUs.", "BoltzTraP2, band interpolation and Boltzmann transport (10 atoms, 4 bands, 273 irreducible k-points): 16 s on 4 vCPUs (Intel Xeon).", "Together these used 5.7 vCPU-minutes."]}}